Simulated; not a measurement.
{"formula": "Bi2Te2Se", "space_group": "R-3m", "property": "dielectric response", "method": {"name": "r²SCAN perturbation theory for the field, and r²SCAN+rVV10 finite displacements for the vibrations, at 0 K", "program": "dft", "known_error": "In our tests of r²SCAN on salts of Pb or Bi, without spin–orbit coupling, the static permittivity was typically 17% from the measured one and up to 68% (12 crystals), and the electronic permittivity was typically 26% too low where it was over 10 (6 crystals)."}, "notes": ["The indices and the reflectance, at normal incidence, hold well below the gap and above the vibrations, and the polarisability is by Clausius and Mossotti's relation. A single permittivity is a mean over directions, and the single index and the reflectance follow from the mean electronic permittivity. The principal indices are listed lowest first, and the birefringence is their spread.", "Tensors have x along a and y in the plane of a and b, and a Born tensor is that of the atom at its site's listed position, with a row for each direction of the field.", "The listed frequencies are harmonic, at Γ and transverse, with each degenerate set given once. Stability away from Γ wasn't calculated.", "The remaining notes are on the crystal's structure and ground state.", "The ground state's two gaps alone don't show whether spin–orbit coupling has inverted the bands.", "Without spin–orbit coupling, the gap in r²SCAN+rVV10 of a compound of Pb, Bi or Po can be far wider than the real one, as it is in PbTe and Bi₂Te₃.", "With spin–orbit coupling a gap in r²SCAN+rVV10 is usually too narrow, unless the bands are inverted, so it needn't be nearer the real one than the gap without."], "caution": "Some of these results are doubtful; see the notes after them.", "structure": {"cell": {"a": 4.302, "c": 30.935}, "sites": [["Bi", "6c", 0, 0, 0.3931], ["Te", "6c", 0, 0, 0.2168], ["Se", "3a", 0, 0, 0]], "relaxed_in": "r²SCAN+rVV10", "starting_structure": "a calculated one from the Materials Project"}, "values": {"static_permittivity": 60.4, "electronic_permittivity": 19.9, "ionic_permittivity": 40.5, "refractive_index": 4.46, "principal_refractive_indices": [3.798, 4.761, 4.761], "birefringence": 0.963, "reflectance_below_the_gap": 0.402, "electronic_polarisability_Å3_per_formula_unit": 34.1, "static_permittivity_tensor": [[81.5, 0, 0], [0, 81.5, 0], [0, 0, 18.3]], "electronic_permittivity_tensor": [[22.7, 0, 0], [0, 22.7, 0], [0, 0, 14.4]], "born_charges_e": [{"site": "Bi", "mean": 5.28, "tensor": [[6.58, 0, 0], [0, 6.58, 0], [0, 0, 2.68]]}, {"site": "Te", "mean": -2.67, "tensor": [[-3.6, 0, 0], [0, -3.6, 0], [0, 0, -0.82]]}, {"site": "Se", "mean": -5.22, "tensor": [[-5.97, 0, 0], [0, -5.97, 0], [0, 0, -3.72]]}], "infrared_active_frequencies_cm-1": [73, 119, 134, 145], "permittivity_that_each_adds": [39.1, 0.17, 0.7, 0.6], "other_optical_frequencies_cm-1": [37, 62, 111, 155], "highest_polar_longitudinal_frequency_cm-1": 158}, "measured": ["Measured: highest zone-centre phonon 154.7 cm⁻¹ (4 K, Raman scattering).", "Measured: highest zone-centre phonon 155 cm⁻¹ (at 10 K, by Raman scattering, on a single crystal).", "Measured: highest zone-centre phonon 157.7 cm⁻¹ (8 K, Raman scattering)."], "ground_state": {"method": "r²SCAN+rVV10", "program": "dft", "energy_above_hull_meV_per_atom": 0, "magnetic_order": "none"}, "notes_on_the_results": {"notes": ["Of the 40.5 that the ions add to the mean permittivity, 39.1 comes from the vibration at 73 cm⁻¹ (kinetic energy 42% Bi, 33% Se and 26% Te). The polar vibrations' mean frequency, weighted by what each adds and taken over inverse squares, is 74 cm⁻¹.", "The lowest optical vibration's kinetic energy is 73% Bi and 27% Te, and the highest one's 55% Te and 45% Bi.", "Spin–orbit coupling more than halves the gap in r²SCAN+rVV10, so these values, which leave it out, may be far off.", "With so narrow a gap the electronic permittivity can be far off.", "The structure's symmetry forbids piezoelectricity."]}, "run_times": {"this_property": ["r²SCAN+rVV10 finite-difference Γ-point phonons with their ground state (5 atoms, 338 k-points): 95 s on 16 vCPUs (AMD EPYC).", "r²SCAN DFPT permittivity and Born charges with their ground state (5 atoms, 338 k-points, 3,600-point k-mesh for the field's response in a reduced basis): 20 min on 32 vCPUs (Intel Xeon).", "Together these used 11 vCPU-hours."]}}